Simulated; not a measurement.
{"formula": "InPO4·H2O", "space_group": "P-1", "property": "effective masses", "method": {"name": "r²SCAN without spin–orbit coupling or phonons, as the bare bands' conductivity masses, averaged over each edge's carriers at 300 K", "program": "The DFT code and BoltzTraP2 26.3.1", "known_error": "We have no test on bands as narrow as its holes', whose masses depend strongly on the functional, and whose real carriers often hop as small polarons, while in our tests the electrons' masses of 12 semiconductors were 8% off HSE06's."}, "notes": ["A carrier's mass is the harmonic mean over directions.", "The distance to the next band is the least at one k-point, among the states within 0.1 eV of the edge.", "Coordinates of k are in the reciprocal axes of the conventional cell.", "The remaining notes are on the crystal's structure and ground state.", "The gap in r²SCAN is typically 20 to 30% too narrow, by our tests."], "structure": {"cell": {"a": 5.452, "b": 5.532, "c": 6.565, "alpha": 97.46, "beta": 94.56, "gamma": 107.35}, "sites": [["In", "2i", 0.1402, 0.232, 0.2203], ["H", "2i", 0.4161, 0.8733, 0.7873], ["H", "2i", 0.407, 0.8533, 0.2529], ["P", "2i", 0.2317, 0.3762, 0.7446], ["O", "2i", 0.0842, 0.2709, 0.5307], ["O", "2i", 0.1391, 0.1605, 0.8816], ["O", "2i", 0.1715, 0.618, 0.8412], ["O", "2i", 0.4232, 0.0366, 0.2646], ["O", "2i", 0.4732, 0.5646, 0.2507]], "relaxed_in": "r²SCAN", "starting_structure": "a calculated one from the Alexandria database"}, "values": {"electron_mass_mₑ": 0.47, "electron_masses_by_direction_mₑ": {"at 27° from [01−1]": 0.43, "at 20° from [1−1−1]": 0.48, "at 13° from [111]": 0.51}, "electron_density_of_states_mass_mₑ": 0.47, "effective_density_of_conduction_states_at_300_K_per_cm3": 8e+18, "conduction_bottom_at": "Γ", "distance_to_the_next_conduction_band_eV": 1.63, "hole_mass_mₑ": 5.9, "hole_masses_by_direction_mₑ": {"at 8° from [111]": 3.6, "at 17° from [01−1]": 5.7, "at 15° from a": 20}, "hole_density_of_states_mass_mₑ": 6.6, "effective_density_of_valence_states_at_300_K_per_cm3": 4.2e+20, "valence_top_at": "zone-boundary point k = (0.5, 0, −0.5)", "distance_to_the_next_valence_band_eV": 0.1}, "ground_state": {"method": "r²SCAN", "program": "dft", "energy_above_hull_meV_per_atom": 0, "magnetic_order": "none"}, "run_times": {"this_property": ["r²SCAN single point with band energies, 5 runs (18 atoms, 60 k-points): from 11 s (bands at 162 k-points) to 28 s (bands at 254 k-points) on 16 vCPUs (Intel Xeon), summing to 80 s.", "BoltzTraP2, band interpolation and Boltzmann transport (18 atoms, 6 bands, 679 irreducible k-points): 14 s on 4 vCPUs (AMD EPYC).", "Together these used 22 vCPU-minutes."]}}